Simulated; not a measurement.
{"formula": "Cs5BiO4F2", "space_group": "Amm2", "property": "Bader charges", "method": {"name": "r²SCAN+rVV10, with Bader's analysis of the density", "program": "our DFT code", "known_error": "In our tests on over 100 crystals, our DFT code's and VASP's mean charges of an element differed by 0.01 e in the median, and by about 0.3 e at most, in perchlorates, where our DFT code's match a calculation with all the electrons."}, "notes": ["A Bader charge is not an oxidation state: in a salt it's usually smaller, and in an alloy it also counts how the atoms share the space.", "Our own script averages the atoms' charges, and gives any maximum of the density on a bond between two like atoms of a non-metal or metalloid to those atoms.", "The values leave out spin–orbit coupling.", "The remaining notes are on the crystal's structure and ground state.", "The gap in r²SCAN+rVV10 is typically 20 to 30% too narrow, by our tests."], "values": {"mean_charges_e": {"Cs": 0.86, "Bi": 2.28, "O": -1.2, "F": -0.88}, "mean_basin_volumes_Å3": {"Cs": 35.9, "Bi": 19.2, "O": 19.8, "F": 18.0}}, "structure": {"cell": {"a": 8.463, "b": 10.796, "c": 6.988}, "sites": [["Cs", "2a", 0, 0, 0], ["Cs", "8f", 0.2594, 0.1801, 0.4988], ["Bi", "2b", 0.5, 0, 0.004], ["O", "4c", 0.3084, 0, 0.1726], ["O", "4e", 0.5, 0.1489, 0.8321], ["F", "4d", 0, 0.2223, 0.7601]], "relaxed_in": "r²SCAN+rVV10", "starting_structure": "a calculated one from the Alexandria database"}, "ground_state": {"method": "r²SCAN+rVV10", "program": "our DFT code", "energy_above_hull_meV_per_atom": 39, "magnetic_order": "none"}, "run_times": {"this_property": ["Our DFT code, r²SCAN+rVV10 single point with Bader charges (12 atoms, 144 k-points): 50 s on 4 vCPUs (AMD EPYC)."]}}